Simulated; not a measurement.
{"material": "amorphous SiO₂/largely crystalline HfO₂ with an oxide layer of 75% Yb and 25% Be", "family": "dipole layers between amorphous silica and largely crystalline hafnia", "design": {"dopant": "Be", "codopant": "Yb", "share": 75}, "added_cations_1e14_per_cm2": {"Be": 1.81, "Yb": 5.44}, "method": "Learned potentials made this structure. NEP89 quenched the two films, and PET-MAD relaxed them, and then, with every mass set to 25 u, melted the middle of the stack at 5000 K, held it at 3200 K for 4.5 ps, cooled it to 1400 K in 9 ps and then to 100 K, and relaxed it. r²SCAN in VASP at 420 eV (PAW, Γ point, dipole correction) then relaxed it for up to 12 steps, towards 0.12 eV/Å. Atoms tagged 0 stayed where the potentials put them, and those tagged 2 moved as one body. A threshold shift is the vacuum step of a blank, which is the same stack with a layer of HfO₂, less this stack's. The learned potential is poor for open 4f shells, so it melted Lu in place of Yb, and only the DFT relaxation tells the two apart. There Yb is trivalent, with its 4f electrons held in the core, so their levels are left out of the gap. Our DFT code has no PAW file of Eu, Gd or Yb with 4f in the core, so VASP calculated these cells. The undoped ones are our DFT code's.", "check_against_measurements": "This method missed its check: for six elements, differences between mean shifts were 0.32 V off, where 0.25 was allowed and predicting no change gives 0.44. That supports a large change's direction, and not its size. The other quantities are unchecked. No measured shift was compared for Be. No measured shift was compared for Yb.", "limits": "There is no silicon channel, gate metal or fixed charge, and the layer was put at the interface by hand. The potentials have no explicit long-range electrostatics. PET-MAD's energies favour large dipoles more than r²SCAN's do, so it probably exaggerates differences between layers. The slab's free faces can set its gap. The melt's height is fixed by an assumed volume for each oxide, which the added thickness mostly repeats.", "note": "This is one small glass. Its step scatters from glass to glass by 0.6 to 1.2 V, depending on the layer, so only the mean of many is a prediction. A state's shares are of its weight inside VASP's PAW spheres, and another division would give other shares.", "zero_of_the_shifts": "The blank only adds HfO₂ to HfO₂, which should shift nothing, yet its vacuum step lies 0.26 ± 0.05 V from that of the stack with no layer, for an unknown cause. So the zero of these shifts is unsure by about that much, and those from the blank were mostly more negative than the measured ones.", "threshold_shift_of_all_cells_V": {"mean": -0.31, "standard_error": 0.082, "cells": 125, "mean_from_the_stack_with_no_layer": -0.051}, "r2SCAN": {"vacuum_step_hafnia_less_silica_eV": -2.816, "slab_gap_eV": 3.04, "highest_filled_state_shares": {"O": 0.99, "Si": 0.01, "Hf": 0.0, "Yb": 0.0, "Be": 0.0}, "lowest_empty_state_shares": {"O": 0.14, "Si": 0.0, "Hf": 0.86, "Yb": 0.0, "Be": 0.0}, "threshold_shift_V": 1.223, "largest_force_left_eV_per_angstrom": 0.22, "dopants": {"Be": {"effective_coordination_number": 3.3, "oxygen_bond_angstrom": 1.567, "share_of_its_oxygens_on_Si": 0.43, "share_of_its_oxygens_on_Hf": 0.71}, "Yb": {"effective_coordination_number": 5.36, "oxygen_bond_angstrom": 2.194, "share_of_its_oxygens_on_Si": 0.41, "share_of_its_oxygens_on_Hf": 0.69}}, "Si_O_Si_bridges": 40, "oxygens_on_one_Si": 16, "O_O_bonds": 0}, "structure_from_the_learned_potentials": {"cell_angstrom": [10.5, 10.5, 29.0], "elements": "O O O Si O O Si O O Si Si Si O O Si Si O Si O Si O Si Si Si O O Si O Si O O O Si Si O O Si O O Si O O Si O O O O O O O O O O Si O Si Si O O Si O O O O O O O O Si O O O O O O O Hf Hf Hf Hf Hf Hf O Hf O Hf O O O O Hf O Hf O O O Hf O O Hf O O O O O O Hf Hf O O O O Hf Hf O O O O O O O O O O Hf O O O O O Hf Hf Hf Hf O Hf O Hf O O O O O Hf Yb Be O O Yb O Be Yb O Yb Yb Yb O O O O O O O", "tags": "1001000010000011101111011111001000101000010000101111001100011000011101012112222121111112122211222211221111112121212121112122212122112222121212211111111111111111111", "positions_angstrom": [[4.858, 4.572, 17.829], [1.394, 6.51, 7.567], [8.62, 4.161, 5.31], [0.622, 6.602, 11.221], [8.257, 10.079, 8.85], [5.277, 7.773, 5.782], [3.845, 8.242, 6.35], [9.301, 0.424, 6.748], [4.831, 8.389, 10.236], [4.896, 7.31, 9.06], [1.675, 0.043, 8.935], [8.517, 4.153, 8.438], [9.757, 8.275, 7.481], [2.667, 0.768, 7.898], [7.49, 0.751, 9.773], [8.806, 1.703, 12.34], [7.765, 1.212, 13.443], [6.628, 7.547, 6.636], [4.508, 5.954, 9.915], [2.845, 0.416, 11.877], [4.21, 2.378, 10.126], [5.469, 9.452, 11.28], [4.367, 3.67, 6.353], [4.283, 8.639, 16.28], [8.607, 1.04, 10.895], [7.934, 5.792, 12.477], [8.685, 4.756, 11.447], [2.219, 6.358, 11.111], [2.022, 5.938, 6.185], [6.277, 7.185, 8.202], [6.434, 8.72, 12.29], [3.202, 4.806, 6.218], [3.911, 0.792, 6.888], [8.727, 9.536, 7.399], [6.735, 2.175, 9.353], [3.847, 7.892, 7.954], [9.748, 8.628, 15.077], [3.892, 2.138, 5.93], [4.679, 3.568, 7.942], [0.535, 7.675, 8.288], [0.061, 2.708, 6.479], [8.587, 3.323, 12.153], [7.195, 4.681, 5.98], [7.486, 8.92, 6.568], [1.434, 8.998, 8.532], [0.747, 5.16, 5.468], [2.515, 4.425, 15.485], [3.81, 9.864, 6.107], [0.1, 7.114, 9.768], [6.234, 0.001, 10.381], [4.295, 10.23, 12.06], [10.335, 1.453, 12.802], [7.202, 4.192, 7.518], [10.064, 4.243, 6.129], [7.793, 6.662, 16.814], [3.729, 5.833, 11.354], [5.148, 2.332, 8.87], [7.341, 6.294, 5.919], [0.371, 0.977, 8.734], [0.766, 0.538, 13.763], [2.218, 0.029, 10.43], [2.702, 7.331, 5.595], [9.688, 4.899, 7.581], [8.979, 2.593, 8.554], [5.714, 4.137, 5.502], [3.614, 4.315, 11.965], [4.827, 2.903, 14.249], [8.269, 4.806, 9.892], [9.943, 1.676, 7.603], [4.463, 6.385, 12.719], [5.21, 1.019, 7.884], [3.37, 9.99, 16.374], [9.907, 0.81, 23.69], [9.973, 4.481, 20.103], [9.578, 7.028, 19.098], [1.158, 3.203, 21.674], [2.91, 4.62, 22.155], [1.157, 1.958, 23.262], [8.163, 7.202, 23.265], [9.908, 6.064, 17.263], [6.41, 4.622, 22.155], [8.364, 3.306, 19.558], [6.466, 0.365, 16.418], [8.061, 8.117, 19.68], [10.408, 9.748, 14.204], [2.753, 0.312, 18.055], [9.929, 4.521, 15.608], [8.169, 8.452, 21.683], [5.602, 5.512, 15.058], [1.159, 5.731, 21.875], [9.91, 9.867, 22.168], [1.161, 8.452, 21.682], [1.003, 3.31, 19.495], [7.325, 3.436, 15.865], [9.913, 8.499, 23.645], [2.909, 8.501, 23.638], [8.159, 1.956, 23.26], [2.907, 3.253, 23.63], [10.438, 7.188, 15.489], [4.02, 4.58, 14.107], [9.908, 3.252, 23.635], [4.658, 0.482, 21.871], [9.869, 9.463, 20.038], [7.519, 1.68, 18.782], [6.178, 9.676, 20.114], [8.453, 4.417, 17.838], [4.697, 8.069, 19.654], [6.555, 5.049, 16.742], [4.661, 5.735, 21.867], [1.012, 9.885, 18.1], [6.406, 3.252, 23.626], [2.913, 4.152, 19.906], [2.907, 9.869, 22.164], [6.2, 0.316, 18.384], [2.914, 6.058, 23.683], [6.371, 7.031, 19.553], [8.161, 0.479, 21.876], [0.869, 4.52, 17.819], [10.292, 5.166, 11.583], [9.709, 2.206, 16.755], [2.908, 0.812, 23.686], [8.352, 7.967, 14.421], [1.156, 0.48, 21.877], [4.656, 3.208, 21.672], [6.408, 9.87, 22.164], [1.88, 2.132, 17.889], [6.41, 6.058, 23.683], [1.093, 7.098, 17.777], [8.164, 3.203, 21.674], [8.161, 5.732, 21.871], [0.974, 3.089, 16.111], [4.707, 3.388, 19.456], [4.657, 1.958, 23.256], [4.662, 7.205, 23.262], [9.909, 6.057, 23.688], [9.91, 4.618, 22.16], [10.028, 1.98, 19.53], [1.16, 7.204, 23.266], [6.474, 4.104, 20.024], [6.412, 8.5, 23.635], [2.962, 9.671, 19.806], [4.66, 8.457, 21.679], [6.406, 0.812, 23.684], [1.052, 8.298, 19.383], [6.348, 7.147, 13.485], [3.536, 2.882, 11.345], [7.81, 9.481, 18.269], [5.441, 8.507, 15.151], [9.695, 6.082, 13.778], [3.578, 7.232, 16.425], [8.818, 3.461, 16.441], [6.448, 1.792, 14.839], [0.251, 7.38, 12.567], [9.565, 0.403, 18.048], [2.78, 5.774, 17.608], [7.258, 8.754, 16.277], [9.3, 9.406, 16.404], [4.513, 1.497, 18.744], [1.952, 10.243, 13.036], [2.758, 1.968, 12.205], [3.021, 7.045, 19.435], [1.252, 1.522, 14.97], [5.116, 8.914, 17.774]]}, "structure_after_r2SCAN": {"cell_angstrom": [10.5, 10.5, 29.0], "elements": "O O O Si O O Si O O Si Si Si O O Si Si O Si O Si O Si Si Si O O Si O Si O O O Si Si O O Si O O Si O O Si O O O O O O O O O O Si O Si Si O O Si O O O O O O O O Si O O O O O O O Hf Hf Hf Hf Hf Hf O Hf O Hf O O O O Hf O Hf O O O Hf O O Hf O O O O O O Hf Hf O O O O Hf Hf O O O O O O O O O O Hf O O O O O Hf Hf Hf Hf O Hf O Hf O O O O O Hf Yb Be O O Yb O Be Yb O Yb Yb Yb O O O O O O O", "tags": "1001000010000011101111011111001000101000010000101111001100011000011101012112222121111112122211222211221111112121212121112122212122112222121212211111111111111111111", "positions_angstrom": [[4.796, 4.552, 17.73], [1.394, 6.51, 7.567], [8.62, 4.161, 5.31], [0.608, 6.595, 11.203], [8.257, 10.079, 8.85], [5.277, 7.773, 5.782], [3.845, 8.242, 6.35], [9.301, 0.424, 6.748], [4.816, 8.378, 10.245], [4.896, 7.31, 9.06], [1.675, 0.043, 8.935], [8.517, 4.153, 8.438], [9.757, 8.275, 7.481], [2.667, 0.768, 7.898], [7.487, 0.748, 9.757], [8.83, 1.683, 12.32], [7.804, 1.2, 13.445], [6.628, 7.547, 6.636], [4.502, 5.942, 9.897], [2.863, 0.391, 11.873], [4.226, 2.39, 10.141], [5.48, 9.446, 11.261], [4.367, 3.67, 6.353], [4.209, 8.618, 16.166], [8.6, 1.016, 10.889], [7.905, 5.743, 12.474], [8.668, 4.726, 11.427], [2.199, 6.341, 11.072], [2.022, 5.938, 6.185], [6.277, 7.185, 8.202], [6.462, 8.703, 12.252], [3.202, 4.806, 6.218], [3.911, 0.792, 6.888], [8.727, 9.536, 7.399], [6.736, 2.178, 9.354], [3.847, 7.892, 7.954], [9.707, 8.616, 14.995], [3.892, 2.138, 5.93], [4.679, 3.568, 7.942], [0.535, 7.675, 8.288], [0.061, 2.708, 6.479], [8.606, 3.297, 12.136], [7.195, 4.681, 5.98], [7.486, 8.92, 6.568], [1.434, 8.998, 8.532], [0.747, 5.16, 5.468], [2.461, 4.417, 15.442], [3.81, 9.864, 6.107], [0.077, 7.124, 9.767], [6.222, -0.0, 10.355], [4.322, 10.226, 12.066], [10.366, 1.445, 12.771], [7.202, 4.192, 7.518], [10.064, 4.243, 6.129], [7.728, 6.65, 16.751], [3.702, 5.814, 11.317], [5.148, 2.332, 8.87], [7.341, 6.294, 5.919], [0.371, 0.977, 8.734], [0.776, 0.506, 13.727], [2.227, 0.019, 10.43], [2.702, 7.331, 5.595], [9.688, 4.899, 7.581], [8.979, 2.593, 8.554], [5.714, 4.137, 5.502], [3.561, 4.304, 11.958], [4.778, 2.946, 14.228], [8.238, 4.807, 9.886], [9.943, 1.676, 7.603], [4.446, 6.376, 12.675], [5.21, 1.019, 7.884], [3.308, 9.983, 16.289], [9.822, 0.752, 23.56], [9.882, 4.454, 19.99], [9.497, 7.027, 18.997], [1.072, 3.145, 21.544], [2.825, 4.562, 22.026], [1.072, 1.899, 23.132], [8.078, 7.144, 23.135], [9.833, 6.044, 17.188], [6.324, 4.563, 22.025], [8.281, 3.273, 19.433], [6.39, 0.351, 16.321], [7.975, 8.106, 19.552], [10.385, 9.718, 14.118], [2.669, 0.306, 17.946], [9.862, 4.502, 15.515], [8.084, 8.393, 21.553], [5.564, 5.526, 15.011], [1.074, 5.672, 21.745], [9.825, 9.808, 22.038], [1.076, 8.394, 21.552], [0.916, 3.301, 19.378], [7.253, 3.414, 15.783], [9.828, 8.44, 23.515], [2.824, 8.442, 23.508], [8.074, 1.897, 23.13], [2.822, 3.195, 23.5], [10.37, 7.176, 15.46], [3.966, 4.606, 14.063], [9.823, 3.193, 23.506], [4.573, 0.424, 21.742], [9.779, 9.437, 19.932], [7.445, 1.653, 18.659], [6.105, 9.648, 19.996], [8.388, 4.393, 17.744], [4.63, 8.056, 19.526], [6.508, 5.028, 16.664], [4.576, 5.676, 21.737], [0.942, 9.87, 18.011], [6.321, 3.194, 23.496], [2.835, 4.112, 19.804], [2.822, 9.81, 22.034], [6.125, 0.298, 18.267], [2.829, 6.0, 23.554], [6.296, 7.016, 19.452], [8.076, 0.42, 21.746], [0.795, 4.506, 17.723], [10.267, 5.162, 11.557], [9.651, 2.199, 16.661], [2.823, 0.754, 23.556], [8.312, 7.937, 14.357], [1.071, 0.422, 21.747], [4.571, 3.15, 21.542], [6.323, 9.811, 22.034], [1.803, 2.12, 17.808], [6.325, 6.0, 23.553], [1.018, 7.062, 17.713], [8.079, 3.145, 21.544], [8.076, 5.673, 21.742], [0.908, 3.068, 16.035], [4.623, 3.363, 19.328], [4.572, 1.9, 23.126], [4.577, 7.146, 23.132], [9.824, 5.998, 23.558], [9.825, 4.56, 22.03], [9.947, 1.978, 19.408], [1.075, 7.145, 23.136], [6.388, 4.051, 19.919], [6.326, 8.442, 23.506], [2.898, 9.665, 19.696], [4.575, 8.398, 21.55], [6.321, 0.753, 23.554], [0.971, 8.282, 19.261], [6.341, 7.108, 13.411], [3.518, 2.866, 11.343], [7.73, 9.474, 18.153], [5.378, 8.481, 15.051], [9.67, 6.031, 13.754], [3.462, 7.229, 16.302], [8.756, 3.44, 16.326], [6.381, 1.769, 14.733], [0.264, 7.337, 12.578], [9.486, 0.382, 17.933], [2.705, 5.75, 17.484], [7.199, 8.753, 16.163], [9.238, 9.428, 16.297], [4.437, 1.476, 18.615], [1.981, 10.205, 13.039], [2.763, 1.94, 12.21], [2.974, 7.035, 19.311], [1.243, 1.474, 14.962], [5.065, 8.871, 17.652]]}, "run_times": ["melt and quench of 2 cells with the learned potential PET-MAD, 64 runs (163 atoms): 3,358 to 9,322 s each on 4 vCPUs (AMD EPYC).", "r²SCAN relaxation in VASP, 128 runs (163 atoms): 1,114 to 22,033 s each on 16 vCPUs (AMD EPYC, Intel Xeon).", "HSE06 single point in VASP, 4 runs (163 atoms): 1,211 to 2,397 s each on 16 vCPUs (AMD EPYC, Intel Xeon)."]}